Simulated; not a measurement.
{"series": "A free film of Hf0.5Zr0.5O2 with faces that come from the fluorite cube's {111}, 4 layers of cations thick, at its crystal's own lattice, bare", "what_changes": "the phase and its face", "about": "These values are gathered from the members' own records, and the series may have further members that aren't given here. A pair of members is compared in the methods that have both. The methods disagree on it if two put it in opposite orders, each by more than any stated margin, and it's otherwise too close to tell if one is within that margin. Signs are counted likewise. A percentage is null where the mean size is within the margin. Agreement between methods doesn't show that they're right.", "quantities": [{"quantity": "the mean surface energy of its two faces, in J/m²", "methods_and_checks": ["Single points, in VASP unless another code is named, on r²SCAN+rVV10 structures that the learned potential PET-MAD searched, at 0 K with static nuclei. One-shot HSE06 is HSE06's energy and levels on r²SCAN+rVV10's orbitals, without self-consistency. r²SCAN+rVV10's bare surface energies, as means over Wulff shapes, against 17 measured on oxides, nearly all by calorimetry on powders: 28% off on average (our mark is 25%), and 7 are too large in size; the changes between them are 79% off (mark 50%), and 37 of 49 go the right way. This missed our marks. The measurements disagree too: monoclinic ZrO2 has 3.45 J/m² by its heat of solution (Radha et al., 2009), and 1.93 by that of adsorbing water (Drazin and Castro, 2015). r²SCAN+rVV10's shifts of the outer atoms, against 18 from diffraction on TiO2, Al2O3, MgO and ZnO: 64% off on average (our mark is 40%), and 12 are too large in size; 16 of 18 have the right sign. This missed our marks. A search with twice the effort, from another seed, found a lower form, by over 0.02 J/m², in 0 of 40 bare films that keep their phase. The largest gain was 0.00 J/m², or 0% of their mean surface energy. The records give the forms so found, but a film with no such start may have missed as much."], "members": [{"member": "antipolar orthorhombic (Pbca), (211)", "r²SCAN+rVV10": 1.557, "r²SCAN": 1.306, "PBEsol": 1.243, "LDA": 1.49, "one-shot HSE06": 1.192, "PBEsol in Quantum ESPRESSO": 1.258}, {"member": "monoclinic (P2₁/c), (-111)", "r²SCAN+rVV10": 1.427, "r²SCAN": 1.195, "PBEsol": 1.126, "LDA": 1.342, "one-shot HSE06": 1.083, "HSE06": 1.08, "PBEsol in Quantum ESPRESSO": 1.139}, {"member": "monoclinic (P2₁/c), (111)", "r²SCAN+rVV10": 1.645, "r²SCAN": 1.413, "PBEsol": 1.344, "LDA": 1.586, "one-shot HSE06": 1.299, "HSE06": 1.296}, {"member": "non-polar orthorhombic (Pbcn), (111)", "note": "A film that we count as having left this phase is 0.22 J/m² lower in r²SCAN+rVV10. Any faces with which it leaves its phase are passed over, so its faces needn't be those that it has at other thicknesses.", "r²SCAN+rVV10": 1.614, "r²SCAN": 1.403, "PBEsol": 1.302, "LDA": 1.506, "one-shot HSE06": 1.291, "PBEsol in Quantum ESPRESSO": 1.31}, {"member": "polar orthorhombic (Pca2₁), (111)", "note": "Its faces have over 11 μC/cm² of uncancelled charge."}, {"member": "tetragonal (P4₂/nmc), (101)", "r²SCAN+rVV10": 1.503, "r²SCAN": 1.273, "PBEsol": 1.214, "LDA": 1.441, "one-shot HSE06": 1.178, "HSE06": 1.175}], "agreement": {"margin": 0.02, "all methods": {"on_each_member's_sign": {"agree": 5, "disagree": 0}, "on_each_pair's_order": {"agree": 7, "disagree": 0, "too_close_to_tell": 3}}, "r²SCAN against r²SCAN+rVV10": {"on_each_member's_sign": {"agree": 5, "disagree": 0}, "on_each_pair's_order": {"agree": 9, "disagree": 0, "too_close_to_tell": 1}, "mean_difference": -0.231, "mean_absolute_difference_as_percent_of_the_mean_size": 14.9, "mean_absolute_difference_in_changes_between_members_as_percent_of_their_mean_size": 15.0}, "PBEsol against r²SCAN+rVV10": {"on_each_member's_sign": {"agree": 5, "disagree": 0}, "on_each_pair's_order": {"agree": 10, "disagree": 0}, "mean_difference": -0.303, "mean_absolute_difference_as_percent_of_the_mean_size": 19.6, "mean_absolute_difference_in_changes_between_members_as_percent_of_their_mean_size": 11.2}, "LDA against r²SCAN+rVV10": {"on_each_member's_sign": {"agree": 5, "disagree": 0}, "on_each_pair's_order": {"agree": 9, "disagree": 0, "too_close_to_tell": 1}, "mean_difference": -0.0762, "mean_absolute_difference_as_percent_of_the_mean_size": 4.9, "mean_absolute_difference_in_changes_between_members_as_percent_of_their_mean_size": 22.1}, "one-shot HSE06 against r²SCAN+rVV10": {"on_each_member's_sign": {"agree": 5, "disagree": 0}, "on_each_pair's_order": {"agree": 8, "disagree": 0, "too_close_to_tell": 2}, "mean_difference": -0.341, "mean_absolute_difference_as_percent_of_the_mean_size": 22.0, "mean_absolute_difference_in_changes_between_members_as_percent_of_their_mean_size": 19.2}, "PBEsol in Quantum ESPRESSO against r²SCAN+rVV10": {"on_each_member's_sign": {"agree": 3, "disagree": 0}, "on_each_pair's_order": {"agree": 3, "disagree": 0}, "mean_difference": -0.297, "mean_absolute_difference_as_percent_of_the_mean_size": 19.4, "mean_absolute_difference_in_changes_between_members_as_percent_of_their_mean_size": 8.6}, "HSE06 against r²SCAN+rVV10": {"on_each_member's_sign": {"agree": 3, "disagree": 0}, "on_each_pair's_order": {"agree": 3, "disagree": 0}, "mean_difference": -0.341, "mean_absolute_difference_as_percent_of_the_mean_size": 22.4, "mean_absolute_difference_in_changes_between_members_as_percent_of_their_mean_size": 9.6}}}, {"quantity": "the film's energy over the compound's usual crystal, in meV per cation", "methods_and_checks": ["Single points, in VASP unless another code is named, on r²SCAN+rVV10 structures that the learned potential PET-MAD searched, at 0 K with static nuclei. One-shot HSE06 is HSE06's energy and levels on r²SCAN+rVV10's orbitals, without self-consistency. r²SCAN+rVV10's bare surface energies, as means over Wulff shapes, against 17 measured on oxides, nearly all by calorimetry on powders: 28% off on average (our mark is 25%), and 7 are too large in size; the changes between them are 79% off (mark 50%), and 37 of 49 go the right way. This missed our marks. The measurements disagree too: monoclinic ZrO2 has 3.45 J/m² by its heat of solution (Radha et al., 2009), and 1.93 by that of adsorbing water (Drazin and Castro, 2015). r²SCAN+rVV10's shifts of the outer atoms, against 18 from diffraction on TiO2, Al2O3, MgO and ZnO: 64% off on average (our mark is 40%), and 12 are too large in size; 16 of 18 have the right sign. This missed our marks. A search with twice the effort, from another seed, found a lower form, by over 0.02 J/m², in 0 of 40 bare films that keep their phase. The largest gain was 0.00 J/m², or 0% of their mean surface energy. The records give the forms so found, but a film with no such start may have missed as much."], "members": [{"member": "antipolar orthorhombic (Pbca), (211)", "r²SCAN+rVV10": 569.7, "r²SCAN": 500.8, "PBEsol": 478.6, "LDA": 551.5, "one-shot HSE06": 474.4}, {"member": "monoclinic (P2₁/c), (-111)", "r²SCAN+rVV10": 489.3, "r²SCAN": 410.1, "PBEsol": 386.3, "LDA": 460.3, "one-shot HSE06": 371.5, "HSE06": 370.6}, {"member": "monoclinic (P2₁/c), (111)", "r²SCAN+rVV10": 628.6, "r²SCAN": 540.0, "PBEsol": 513.7, "LDA": 606.2, "one-shot HSE06": 496.3, "HSE06": 495.3}, {"member": "non-polar orthorhombic (Pbcn), (111)", "note": "A film that we count as having left this phase is 0.22 J/m² lower in r²SCAN+rVV10. Any faces with which it leaves its phase are passed over, so its faces needn't be those that it has at other thicknesses.", "r²SCAN+rVV10": 740.7, "r²SCAN": 636.8, "PBEsol": 637.6, "LDA": 762.5, "one-shot HSE06": 569.2}, {"member": "polar orthorhombic (Pca2₁), (111)", "note": "Its faces have over 11 μC/cm² of uncancelled charge.", "r²SCAN+rVV10": 615.9, "r²SCAN": 544.8, "PBEsol": 523.2, "LDA": 596.7, "one-shot HSE06": 515.5, "HSE06": 514.6}, {"member": "tetragonal (P4₂/nmc), (101)", "r²SCAN+rVV10": 623.7, "r²SCAN": 561.9, "PBEsol": 533.6, "LDA": 591.4, "one-shot HSE06": 540.1, "HSE06": 538.2}], "agreement": {"margin": 3.0, "all methods": {"on_each_member's_sign": {"agree": 6, "disagree": 0}, "on_each_pair's_order": {"agree": 12, "disagree": 3}}, "r²SCAN against r²SCAN+rVV10": {"on_each_member's_sign": {"agree": 6, "disagree": 0}, "on_each_pair's_order": {"agree": 13, "disagree": 2}, "mean_difference": -78.9, "mean_absolute_difference_as_percent_of_the_mean_size": 12.9, "mean_absolute_difference_in_changes_between_members_as_percent_of_their_mean_size": 19.3}, "PBEsol against r²SCAN+rVV10": {"on_each_member's_sign": {"agree": 6, "disagree": 0}, "on_each_pair's_order": {"agree": 13, "disagree": 2}, "mean_difference": -99.1, "mean_absolute_difference_as_percent_of_the_mean_size": 16.2, "mean_absolute_difference_in_changes_between_members_as_percent_of_their_mean_size": 11.8}, "LDA against r²SCAN+rVV10": {"on_each_member's_sign": {"agree": 6, "disagree": 0}, "on_each_pair's_order": {"agree": 14, "disagree": 1}, "mean_difference": -16.6, "mean_absolute_difference_as_percent_of_the_mean_size": 3.9, "mean_absolute_difference_in_changes_between_members_as_percent_of_their_mean_size": 21.2}, "one-shot HSE06 against r²SCAN+rVV10": {"on_each_member's_sign": {"agree": 6, "disagree": 0}, "on_each_pair's_order": {"agree": 13, "disagree": 2}, "mean_difference": -117.0, "mean_absolute_difference_as_percent_of_the_mean_size": 19.1, "mean_absolute_difference_in_changes_between_members_as_percent_of_their_mean_size": 39.4}, "HSE06 against r²SCAN+rVV10": {"on_each_member's_sign": {"agree": 4, "disagree": 0}, "on_each_pair's_order": {"agree": 4, "disagree": 2}, "mean_difference": -110.0, "mean_absolute_difference_as_percent_of_the_mean_size": 18.6, "mean_absolute_difference_in_changes_between_members_as_percent_of_their_mean_size": 37.8}}}, {"quantity": "the film's gap, in eV", "methods_and_checks": ["Single points, in VASP unless another code is named, on r²SCAN+rVV10 structures that the learned potential PET-MAD searched, at 0 K with static nuclei. One-shot HSE06 is HSE06's energy and levels on r²SCAN+rVV10's orbitals, without self-consistency. The crystals' ionisation energies in HSE06, one-shot or self-consistent, against 9 from photoemission on oxides and GaN: 7% off on average (our mark is 10%), and 3 are too large in size; the changes between them are 71% off (mark 50%), and 24 of 27 go the right way. This missed our marks. A search with twice the effort, from another seed, found a lower form, by over 0.02 J/m², in 0 of 40 bare films that keep their phase. The largest gain was 0.00 J/m², or 0% of their mean surface energy. The records give the forms so found, but a film with no such start may have missed as much. One-shot gaps are wider than self-consistent ones by 10% in TiO2, 32% in CeO2, and within 5% of them in our other compounds that had both."], "members": [{"member": "antipolar orthorhombic (Pbca), (211)", "r²SCAN+rVV10": 4.1, "one-shot HSE06": 5.31}, {"member": "monoclinic (P2₁/c), (-111)", "r²SCAN+rVV10": 4.04, "one-shot HSE06": 5.24, "HSE06": 5.13}, {"member": "monoclinic (P2₁/c), (111)", "r²SCAN+rVV10": 4.35, "one-shot HSE06": 5.55, "HSE06": 5.45}, {"member": "non-polar orthorhombic (Pbcn), (111)", "note": "A film that we count as having left this phase is 0.22 J/m² lower in r²SCAN+rVV10. Any faces with which it leaves its phase are passed over, so its faces needn't be those that it has at other thicknesses.", "r²SCAN+rVV10": 4.3, "one-shot HSE06": 5.5}, {"member": "polar orthorhombic (Pca2₁), (111)", "note": "Its faces have over 11 μC/cm² of uncancelled charge.", "r²SCAN+rVV10": 3.21, "one-shot HSE06": 4.42, "HSE06": 4.21}, {"member": "tetragonal (P4₂/nmc), (101)", "r²SCAN+rVV10": 4.39, "one-shot HSE06": 5.64, "HSE06": 5.53}], "agreement": {"margin": 0.05, "all methods": {"on_each_member's_sign": {"agree": 6, "disagree": 0}, "on_each_pair's_order": {"agree": 13, "disagree": 0, "too_close_to_tell": 2}}, "one-shot HSE06 against r²SCAN+rVV10": {"on_each_member's_sign": {"agree": 6, "disagree": 0}, "on_each_pair's_order": {"agree": 13, "disagree": 0, "too_close_to_tell": 2}, "mean_difference": 1.21, "mean_absolute_difference_as_percent_of_the_mean_size": 29.8, "mean_absolute_difference_in_changes_between_members_as_percent_of_their_mean_size": 4.1}, "HSE06 against r²SCAN+rVV10": {"on_each_member's_sign": {"agree": 4, "disagree": 0}, "on_each_pair's_order": {"agree": 5, "disagree": 0, "too_close_to_tell": 1}, "mean_difference": 1.08, "mean_absolute_difference_as_percent_of_the_mean_size": 27.1, "mean_absolute_difference_in_changes_between_members_as_percent_of_their_mean_size": 11.2}}}, {"quantity": "the crystal's ionisation energy through the film's faces, as their mean, in eV", "methods_and_checks": ["Single points, in VASP unless another code is named, on r²SCAN+rVV10 structures that the learned potential PET-MAD searched, at 0 K with static nuclei. One-shot HSE06 is HSE06's energy and levels on r²SCAN+rVV10's orbitals, without self-consistency. The crystals' ionisation energies in HSE06, one-shot or self-consistent, against 9 from photoemission on oxides and GaN: 7% off on average (our mark is 10%), and 3 are too large in size; the changes between them are 71% off (mark 50%), and 24 of 27 go the right way. This missed our marks. A search with twice the effort, from another seed, found a lower form, by over 0.02 J/m², in 0 of 40 bare films that keep their phase. The largest gain was 0.00 J/m², or 0% of their mean surface energy. The records give the forms so found, but a film with no such start may have missed as much. One-shot gaps are wider than self-consistent ones by 10% in TiO2, 32% in CeO2, and within 5% of them in our other compounds that had both."], "members": [{"member": "antipolar orthorhombic (Pbca), (211)", "r²SCAN+rVV10": 7.5, "one-shot HSE06": 8.25}, {"member": "monoclinic (P2₁/c), (-111)", "r²SCAN+rVV10": 7.21, "one-shot HSE06": 7.94, "HSE06": 7.9}, {"member": "monoclinic (P2₁/c), (111)", "r²SCAN+rVV10": 7.3, "one-shot HSE06": 8.03, "HSE06": 7.99}, {"member": "non-polar orthorhombic (Pbcn), (111)", "note": "A film that we count as having left this phase is 0.22 J/m² lower in r²SCAN+rVV10. Any faces with which it leaves its phase are passed over, so its faces needn't be those that it has at other thicknesses.", "r²SCAN+rVV10": 7.71, "one-shot HSE06": 8.47}, {"member": "polar orthorhombic (Pca2₁), (111)", "note": "Its faces have over 11 μC/cm² of uncancelled charge."}, {"member": "tetragonal (P4₂/nmc), (101)", "r²SCAN+rVV10": 7.65, "one-shot HSE06": 8.35, "HSE06": 8.3}], "agreement": {"margin": 0.05, "all methods": {"on_each_member's_sign": {"agree": 5, "disagree": 0}, "on_each_pair's_order": {"agree": 10, "disagree": 0}}, "one-shot HSE06 against r²SCAN+rVV10": {"on_each_member's_sign": {"agree": 5, "disagree": 0}, "on_each_pair's_order": {"agree": 10, "disagree": 0}, "mean_difference": 0.734, "mean_absolute_difference_as_percent_of_the_mean_size": 9.8, "mean_absolute_difference_in_changes_between_members_as_percent_of_their_mean_size": 10.4}, "HSE06 against r²SCAN+rVV10": {"on_each_member's_sign": {"agree": 3, "disagree": 0}, "on_each_pair's_order": {"agree": 3, "disagree": 0}, "mean_difference": 0.677, "mean_absolute_difference_as_percent_of_the_mean_size": 9.2, "mean_absolute_difference_in_changes_between_members_as_percent_of_their_mean_size": 9.1}}}, {"quantity": "the mean surface stress, in N/m", "methods_and_checks": ["Single points, in VASP unless another code is named, on r²SCAN+rVV10 structures that the learned potential PET-MAD searched, at 0 K with static nuclei. One-shot HSE06 is HSE06's energy and levels on r²SCAN+rVV10's orbitals, without self-consistency. It hasn't been checked against measurements. A search with twice the effort, from another seed, found a lower form, by over 0.02 J/m², in 0 of 40 bare films that keep their phase. The largest gain was 0.00 J/m², or 0% of their mean surface energy. The records give the forms so found, but a film with no such start may have missed as much."], "members": [{"member": "antipolar orthorhombic (Pbca), (211)", "r²SCAN+rVV10": 3.84}, {"member": "monoclinic (P2₁/c), (-111)", "r²SCAN+rVV10": 3.05}, {"member": "monoclinic (P2₁/c), (111)", "r²SCAN+rVV10": 3.41}, {"member": "non-polar orthorhombic (Pbcn), (111)", "note": "A film that we count as having left this phase is 0.22 J/m² lower in r²SCAN+rVV10. Any faces with which it leaves its phase are passed over, so its faces needn't be those that it has at other thicknesses.", "r²SCAN+rVV10": 1.74}, {"member": "polar orthorhombic (Pca2₁), (111)", "note": "Its faces have over 11 μC/cm² of uncancelled charge."}, {"member": "tetragonal (P4₂/nmc), (101)", "r²SCAN+rVV10": 5.33}]}]}